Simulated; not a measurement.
{"material": "amorphous Zn₄₀Si₃₆B₂₄ oxide", "family": "silicate glasses and oxynitrides", "design": {"base": "Si", "second": "Zn", "second_percent": 40, "third": "B", "third_percent": 24, "fourth": null, "fourth_percent": 0, "nitrogen": 0}, "nominal_atomic_percent": {"B": 9.68, "O": 59.68, "Si": 14.52, "Zn": 16.13}, "method": "One cell of this glass, which learned potentials quenched from the melt and DFT then relaxed. One cell's values scatter about the glass's. Springs kept the hot anions from pairing. So fast a quench leaves more disorder than a real glass has, and the composition may really crystallise or unmix. VASP then calculated the cells in r²SCAN+rVV10 at one k-point, without spin. A cell counts as relaxed if no force is over 0.15 eV/Å. A learned potential proposes how the ions follow a strain or a field, and directions in which it slides are pinned. That can leave one cell's modulus a fifth too high. The moduli are Voigt's averages, an upper bound. Neighbours are counted within 1.32 times the cation's usual distance to its three nearest anions, and their means are over the cations. The mean bond length averages each kind of bond's median. The formation energy is from the elements' crystals and molecules, whose runs had their own cutoff and k-meshes, with no correction. The electrons' responses are plain r²SCAN's. The spectrum is of independent electrons on a finer mesh, with the empty bands raised by HSE06's shift. Tauc's line is fitted where α is 30,000 to 200,000 per cm, and no gap is given where it ends well below the cells' lowest transitions. The index is at 633 nm, from ε∞ in a finite field, with that spectrum's dispersion.", "check_against_measurements": {"summary": "Against measurements on dense films and bulk glasses of oxides and oxynitrides, this method's mean error, and its root-mean-square error in a change, were: density 1% low and 5% (45 cases); Young's modulus 18% low and 21% (29 cases); index 1% high and 3% (34 cases); dielectric constant κ 3% low and 37% (76 cases); Tauc gap 13% low and 23% (31 cases, and 1 with no value). Over amorphous materials of all sorts, they were 1% high and 2% for 50 bond lengths, and 1% high and 13% for 53 coordination numbers. No formation energy or thermal conductivity was compared.", "properties": {"density": {"bar": "met", "least_change_taken_as_resolved": "12%"}, "Young's modulus": {"bar": "missed, with an error in a change of 21% (23% among films), against a bar of 11% and 64% for predicting no change", "least_change_taken_as_resolved": "26%"}, "refractive index": {"bar": "missed, with an error in a change of 4.1% among films, against a bar of 3.5% and 19% for predicting no change", "least_change_taken_as_resolved": "7%"}, "dielectric constant κ": {"bar": "missed, with an error in a change of 37% (45% among films), against a bar of 15% and 90% for predicting no change", "least_change_taken_as_resolved": "57%"}, "Tauc gap": {"bar": "missed, with an error in a change of 23%, against a bar of 9% and 39% for predicting no change", "least_change_taken_as_resolved": "26%"}, "mean bond length": {"bar": "missed, with an error in a change of 2.7% among films, against a bar of 2% and 22% for predicting no change", "least_change_taken_as_resolved": "4%"}, "mean coordination number": {"bar": "missed, with an error in a change of 13% (15% among films), against a bar of 10% and 69% for predicting no change", "least_change_taken_as_resolved": "17%"}}}, "atoms_in_the_cell": {"B": 10, "O": 62, "Si": 15, "Zn": 17}, "density_g_per_cm3": 3.527, "mean_coordination": 4.071, "mean_bond_length_angstrom": 1.76, "formation_energy_ev_per_atom": -2.399, "failures": ["It gave no elastic constants. They came out unstable, which this method's noise can cause."], "structure_from_the_learned_potential": {"cubic_cell_side_angstrom": 10.844, "positions_angstrom": {"B": [[2.818, 3.274, 2.245], [9.591, 6.577, 9.228], [4.427, 1.217, 1.971], [3.356, 2.003, 6.022], [3.732, 5.182, 0.575], [0.605, 3.135, 3.521], [10.269, 4.422, 8.147], [7.706, 4.62, 8.377], [10.338, 4.236, 0.775], [5.131, 1.042, 10.382]], "O": [[3.614, 0.562, 8.102], [2.14, 8.359, 1.148], [4.328, 6.018, 1.58], [2.309, 5.048, 5.484], [5.247, 1.953, 9.298], [6.217, 10.124, 5.027], [4.828, 7.93, 9.667], [3.914, 2.834, 7.008], [3.358, 9.482, 4.446], [8.288, 8.674, 1.544], [3.419, 2.101, 2.63], [6.746, 6.767, 0.781], [2.425, 9.696, 9.734], [2.626, 2.837, 9.294], [8.525, 0.865, 8.724], [4.248, 1.187, 5.332], [4.69, 1.678, 0.63], [10.743, 2.129, 2.955], [3.412, 7.373, 5.861], [5.098, 8.266, 2.402], [7.631, 7.933, 5.889], [9.409, 1.821, 6.315], [10.597, 3.062, 8.579], [6.787, 1.426, 6.731], [3.94, 10.73, 2.069], [9.239, 7.241, 8.096], [6.873, 5.648, 8.042], [1.046, 1.0, 0.689], [6.371, 6.209, 3.335], [9.826, 10.671, 1.943], [7.794, 2.146, 3.827], [7.146, 3.124, 1.302], [3.65, 5.639, 7.768], [10.353, 8.141, 3.025], [10.309, 5.402, 9.24], [10.701, 6.237, 4.953], [0.039, 3.715, 4.675], [5.718, 1.264, 2.735], [5.37, 10.549, 10.299], [1.314, 10.737, 3.003], [7.304, 8.737, 9.941], [1.038, 8.506, 5.189], [4.645, 4.836, 10.315], [0.992, 0.6, 8.336], [10.694, 5.271, 1.391], [0.38, 4.758, 7.105], [2.451, 9.482, 7.064], [8.487, 9.675, 3.952], [1.776, 6.84, 3.262], [5.774, 3.685, 3.592], [2.035, 1.849, 5.765], [2.578, 5.935, 10.707], [7.535, 3.792, 9.422], [8.862, 4.491, 7.562], [8.431, 10.219, 6.562], [3.179, 3.993, 1.181], [6.068, 9.491, 7.911], [10.035, 3.097, 0.316], [7.623, 4.813, 5.166], [4.978, 5.331, 5.453], [1.746, 3.668, 3.043], [9.201, 7.045, 10.49]], "Si": [[6.193, 5.022, 4.418], [0.526, 7.451, 4.076], [5.661, 6.804, 2.014], [8.297, 0.952, 7.15], [2.255, 10.452, 8.339], [7.917, 7.772, 0.283], [3.835, 2.155, 8.477], [2.575, 8.727, 5.651], [5.788, 9.217, 9.468], [0.299, 0.764, 2.132], [9.299, 9.306, 2.621], [3.596, 5.797, 6.152], [7.677, 9.413, 5.304], [0.698, 4.975, 5.563], [6.703, 2.619, 2.718]], "Zn": [[8.021, 8.709, 7.884], [5.203, 9.905, 3.381], [3.034, 7.915, 10.351], [1.302, 6.532, 1.341], [8.801, 3.22, 5.099], [0.875, 1.977, 9.874], [3.154, 8.175, 2.789], [8.929, 2.462, 9.632], [5.241, 6.115, 8.922], [6.069, 3.653, 10.717], [2.637, 4.761, 9.146], [8.215, 6.197, 6.478], [5.3, 0.022, 6.832], [6.23, 1.451, 4.877], [2.324, 10.295, 0.939], [2.742, 0.588, 4.016], [0.416, 1.914, 6.968]]}}, "structure_relaxed_by_dft": {"cubic_cell_side_angstrom": 10.742, "positions_angstrom": {"B": [[2.751, 3.241, 2.219], [9.609, 6.561, 9.206], [4.327, 1.185, 1.924], [3.326, 2.037, 5.964], [3.634, 5.083, 0.479], [0.574, 3.105, 3.54], [10.228, 4.396, 8.134], [7.694, 4.676, 8.274], [10.204, 4.169, 0.869], [5.086, 1.071, 10.263]], "O": [[3.577, 0.649, 8.074], [2.014, 8.251, 1.108], [4.204, 5.952, 1.509], [2.33, 5.001, 5.387], [5.237, 2.021, 9.207], [6.134, 10.009, 4.995], [4.787, 7.833, 9.624], [3.903, 2.887, 6.921], [3.341, 9.388, 4.347], [8.119, 8.557, 1.615], [3.382, 2.092, 2.634], [6.685, 6.62, 0.725], [2.446, 9.58, 9.624], [2.554, 2.908, 9.172], [8.4, 0.849, 8.727], [4.203, 1.194, 5.282], [4.57, 1.673, 0.598], [10.576, 2.127, 2.964], [3.502, 7.3, 5.748], [5.029, 8.213, 2.254], [7.634, 7.844, 5.795], [9.296, 1.803, 6.303], [10.482, 3.031, 8.532], [6.684, 1.425, 6.702], [3.81, 10.61, 2.014], [9.299, 7.22, 8.064], [6.855, 5.685, 7.916], [1.061, 1.007, 0.74], [6.264, 6.182, 3.273], [9.701, 10.556, 1.845], [7.74, 2.026, 3.762], [7.163, 2.879, 1.16], [3.598, 5.598, 7.677], [10.193, 8.062, 3.08], [10.322, 5.367, 9.238], [10.569, 6.172, 5.019], [0.037, 3.67, 4.724], [5.647, 1.166, 2.67], [5.366, 10.486, 10.18], [1.185, 10.625, 3.108], [7.259, 8.647, 9.86], [1.06, 8.394, 5.226], [4.608, 4.756, 10.195], [0.953, 0.557, 8.274], [10.504, 5.207, 1.51], [0.57, 4.741, 7.17], [2.578, 9.44, 6.973], [8.427, 9.718, 3.949], [1.721, 6.758, 3.257], [5.791, 3.635, 3.4], [2.001, 1.879, 5.725], [2.475, 5.837, 10.506], [7.536, 3.868, 9.337], [8.882, 4.552, 7.473], [8.337, 10.124, 6.561], [3.037, 3.933, 1.119], [5.987, 9.349, 7.82], [9.97, 3.031, 0.369], [7.614, 4.742, 5.028], [4.982, 5.174, 5.376], [1.7, 3.636, 3.045], [9.183, 7.014, 10.46]], "Si": [[6.173, 4.942, 4.3], [0.496, 7.377, 4.097], [5.554, 6.724, 1.923], [8.182, 0.949, 7.151], [2.266, 10.377, 8.254], [7.846, 7.677, 0.311], [3.81, 2.258, 8.412], [2.623, 8.634, 5.586], [5.736, 9.119, 9.388], [0.257, 0.752, 2.15], [9.176, 9.239, 2.62], [3.631, 5.722, 6.063], [7.611, 9.347, 5.273], [0.74, 4.926, 5.573], [6.688, 2.48, 2.611]], "Zn": [[7.988, 8.585, 7.84], [5.184, 9.8, 3.296], [2.977, 7.772, 10.242], [1.257, 6.415, 1.329], [8.729, 3.13, 5.017], [0.889, 1.978, 9.823], [3.075, 8.129, 2.721], [8.795, 2.432, 9.646], [5.184, 6.024, 8.817], [6.055, 3.657, 10.607], [2.217, 4.824, 8.822], [8.295, 6.142, 6.3], [5.193, 0.007, 6.792], [6.159, 1.426, 4.839], [2.279, 10.174, 0.83], [2.693, 0.583, 3.975], [0.402, 1.867, 6.915]]}}, "run_times": ["melt and quench on the learned potential PET-MAD-S 1.6 (with VASP's single points, to correct its pressure), 6 runs (99 to 104 atoms): 2,519 to 3,874 s each on 16 vCPUs (AMD EPYC, Intel Xeon).", "r²SCAN+rVV10 relaxation in VASP, 6 runs (99 to 104 atoms): 767 to 1,402 s each on 16 vCPUs (AMD EPYC, Intel Xeon).", "r²SCAN response to a field in VASP, 4 runs (99 to 104 atoms): 832 to 2,405 s each on 16 vCPUs (AMD EPYC, Intel Xeon).", "r²SCAN+rVV10 force constants in VASP, 4 runs (99 to 104 atoms): 878 to 1,992 s each on 16 vCPUs (AMD EPYC, Intel Xeon).", "r²SCAN+rVV10 elastic constants in VASP, 4 runs (99 to 104 atoms): 1,532 to 3,257 s each on 16 vCPUs (AMD EPYC, Intel Xeon).", "HSE06 levels in VASP, 4 runs (99 to 104 atoms): 125 to 298 s each on 16 vCPUs (AMD EPYC, Intel Xeon).", "r²SCAN optical spectrum in VASP, 4 runs (99 to 104 atoms): 1,178 to 1,957 s each on 16 vCPUs (AMD EPYC, Intel Xeon).", "r²SCAN response to a field in VASP (again, by damped steps, as the Born charges had missed their sum rule) (102 atoms): 1,394 s on 16 vCPUs (Intel Xeon).", "r²SCAN+rVV10 elastic constants in VASP, with no result, 2 runs: 2,158 to 3,106 s each on 16 vCPUs (AMD EPYC, Intel Xeon)."]}